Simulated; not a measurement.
{"formula": "AuAsS", "space_group": "Pca2_1", "property": "band gap under pressure", "method": {"name": "r²SCAN+rVV10, from cells of slightly less and more volume with the shape and atoms relaxed, at 0 K", "program": "dft", "known_error": "In our tests of r²SCAN on nine mostly stiff crystals without moments, the gap's dE/d ln V was on average 1.0 eV from the measured one and its dE/dP 7 meV per GPa, though a soft crystal's error per GPa can be many times that."}, "notes": ["Its molecules, chains or layers are only weakly bound to one another, so the modulus, and any slope per GPa, is rough.", "The slopes leave out spin–orbit coupling, which can change them."], "caution": "The crystal's structure or ground state is in some doubt; see the notes after the results.", "structure": {"cell": {"a": 7.948, "b": 5.825, "c": 5.666}, "sites": [["Au", "4a", 0.0016, 0.2494, 0], ["As", "4a", 0.0988, 0.1393, 0.4011], ["S", "4a", 0.0871, 0.6406, 0.1033]], "relaxed_in": "r²SCAN+rVV10", "starting_structure": "a calculated one from the Alexandria database"}, "values": {"gap_slope_with_pressure_meV_per_GPa": -156, "gap_slope_with_log_volume_eV": 5.52, "least_direct_gap_slope_with_log_volume_eV": 3.62, "hydrostatic_bulk_modulus_GPa": 35.3}, "ground_state": {"method": "r²SCAN+rVV10", "program": "dft", "energy_above_hull_meV_per_atom": 5, "band_gap_eV": 0.52, "band_gap_with_spin_orbit_eV": 0.52, "magnetic_order": "none"}, "notes_on_the_results": {"notes": ["With 2% less and more volume (steps of 0.02 in ln V), and the shape and atoms relaxed, the pressure changes by +0.77 and −0.64 GPa, which is a bulk modulus of 35.3 GPa. Each 1% of volume changes a by 0.89%, b by 0.07% and c by 0.04%.", "The r²SCAN+rVV10 gap changes by −115 meV when squeezed and by +106 meV when stretched, so dE/d ln V is 5.52 eV and dE/dP is −156.3 meV per GPa.", "The least direct gap changes by −74 meV when squeezed and by +71 meV when stretched, so its dE/d ln V is 3.62 eV and its dE/dP is −102.5 meV per GPa.", "The remaining notes are on the crystal's structure and ground state.", "At its size, the gap in r²SCAN+rVV10 is typically 20 to 40% too narrow, by our tests, and can be under half the real one."]}, "run_times": {"this_property": ["r²SCAN+rVV10 relaxation in a fixed cell, 6 runs (12 atoms, 150 k-points): from 12 s (1 step) to 36 s (4 steps) on 16 vCPUs (AMD EPYC), summing to 2.3 min.", "r²SCAN+rVV10 single point with band energies, 3 runs (12 atoms, 96 k-points, bands at 52 k-points): 12 to 16 s each on 16 vCPUs (AMD EPYC), summing to 44 s.", "Together these used 49 vCPU-minutes."]}}